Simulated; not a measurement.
{"formula": "C18H30N8NiO10", "space_group": "P-1", "property": "effective masses", "method": {"name": "r²SCAN+rVV10 without spin–orbit coupling or phonons, as the bare bands' conductivity masses, averaged over each edge's carriers at 300 K", "program": "The DFT code and BoltzTraP2 26.3.1"}, "notes": ["A carrier's mass is the harmonic mean over directions.", "The distance to the next band is the least at one k-point, among the states within 0.1 eV of the edge.", "A density-of-states mass is that of one band with both spins which would hold as many carriers.", "The moments are held in their order, which a real crystal may have lost at 300 K. Another order, even of nearly the same energy, can halve or double a heavy mass.", "Values are capped at 50 mₑ. A heavier mass is only rough, and the interpolation's noise can make it far too light.", "Coordinates of k are in the reciprocal axes of the conventional cell.", "The remaining notes are on the crystal's structure and ground state.", "Without a U, the gap in r²SCAN+rVV10 of a compound with moments on an open d shell can be several times too narrow.", "r²SCAN+rVV10 can choose the wrong magnetic order, or give one to a crystal that really has none."], "caution": "Some of these results are doubtful; see the notes after them.", "structure": {"cell": {"a": 7.709, "b": 8.694, "c": 9.933, "alpha": 66.26, "beta": 70.63, "gamma": 82.04}, "sites": [["Ni", "1a", 0, 0, 0], ["C", "2i", 0.0676, 0.395, 0.1677], ["C", "2i", 0.1032, 0.5309, 0.7888], ["C", "2i", 0.1096, 0.3568, 0.8309], ["C", "2i", 0.2019, 0.6681, 0.0444], ["C", "2i", 0.2057, 0.9694, 0.3929], ["C", "2i", 0.2219, 0.4959, 0.0854], ["C", "2i", 0.2549, 0.3962, 0.4485], ["C", "2i", 0.2684, 0.6323, 0.7087], ["C", "2i", 0.4057, 0.9678, 0.3034], ["O", "2i", 0.1222, 0.2963, 0.524], ["O", "2i", 0.1303, 0.0123, 0.777], ["O", "2i", 0.2493, 0.0353, 0.02], ["O", "2i", 0.4514, 0.8802, 0.2204], ["O", "2i", 0.4823, 0.9472, 0.6872], ["N", "2i", 0.0379, 0.7408, 0.0851], ["N", "2i", 0.2369, 0.5619, 0.4042], ["N", "2i", 0.4283, 0.3308, 0.4093], ["N", "2i", 0.4261, 0.5653, 0.6676], ["H", "2i", 0.0774, 0.2609, 0.1947], ["H", "2i", 0.121, 0.1179, 0.6912], ["H", "2i", 0.108, 0.6113, 0.4321], ["H", "2i", 0.1225, 0.0073, 0.3145], ["H", "2i", 0.1617, 0.8422, 0.4735], ["H", "2i", 0.1781, 0.0527, 0.4552], ["H", "2i", 0.2398, 0.2955, 0.798], ["H", "2i", 0.2651, -0.0137, 0.7514], ["H", "2i", 0.2523, 0.7663, 0.6862], ["H", "2i", 0.2993, 0.957, 0.1016], ["H", "2i", 0.3178, 0.7524, 0.975], ["H", "2i", 0.3558, 0.4418, 0.0487], ["H", "2i", 0.3464, 0.6391, 0.3392], ["H", "2i", 0.3571, 0.0679, 0.9247], ["H", "2i", 0.441, 0.2096, 0.4136]], "relaxed_in": "r²SCAN+rVV10", "starting_structure": "a measured one from the Crystallography Open Database"}, "values": {"electron_mass_mₑ": 4.2, "electron_masses_by_direction_mₑ": {"at 4° from a": 1.5, "at 17° from [011]": 27, "at 20° from [01−1]": "over 50"}, "electron_density_of_states_mass_mₑ": 6.0, "effective_density_of_conduction_states_at_300_K_per_cm3": 3.7e+20, "conduction_bottom_at": "zone-boundary point k = (0, 0, 0.5)", "distance_to_the_next_conduction_band_of_its_spin_eV": 0.26, "distance_to_the_conduction_bottom_of_the_other_spin_eV": 0.0, "hole_mass_mₑ": 38, "hole_masses_by_direction_mₑ": {"at 7° from b": 18, "at 2° from a": 46, "normal to the ab plane": "over 50"}, "hole_density_of_states_mass_mₑ": 8.0, "effective_density_of_valence_states_at_300_K_per_cm3": 5.7e+20, "valence_top_at": "zone-boundary point k = (0, 0.5, 0)", "distance_to_the_next_valence_band_of_its_spin_eV": 0.11, "distance_to_the_valence_top_of_the_other_spin_eV": 0.15}, "ground_state": {"method": "r²SCAN+rVV10", "program": "dft", "energy_above_hull_meV_per_atom": 154, "magnetic_order": "ferromagnetic", "kind_of_order_is_decided_in_this_method": false}, "notes_on_the_results": {"notes": ["Electrons, whose edge lies at the zone-boundary point k = (0, 0, 0.5): 1.50 mₑ at 4° from a, 27.4 at 17° from [011] and 65 at 20° from [01−1], with a harmonic mean of 4.17. Their density-of-states mass, that of one band with both spins which would hold as many carriers as all their valleys do, is 6.03 mₑ. At the edge's own wavevector, the next band of its spin lies 0.38 eV higher. Among the states within 0.1 eV of the edge, that vertical distance falls to about 0.26 eV. The other spin's edge lies at about the same level.", "Holes, whose edge lies at the zone-boundary point k = (0, 0.5, 0): 17.9 mₑ at 7° from b, 46.1 at 2° from a and over 950 normal to the ab plane, with a harmonic mean of 38.2. Their density-of-states mass, that of one band with both spins which would hold as many carriers as all their valleys do, is 8.04 mₑ. At the edge's own wavevector, the next band of its spin lies 0.21 eV lower. Among the states within 0.1 eV of the edge, that vertical distance falls to about 0.11 eV. The other spin's edge lies about 0.15 eV lower.", "HSE06 puts the valence top at zone-boundary point k = (0, 0, 0.5), so the holes' masses may differ from these.", "The remaining notes are on the crystal's structure and ground state.", "Its volume ends 6% smaller than in the measured structure from which it began. The calculation leaves out thermal and zero-point expansion.", "The magnetic order is undecided, since the lowest states are too close to rank with confidence. The spins lie 7.7 Å or more apart and hardly couple, so they would be paramagnetic at all but the lowest temperatures."], "on_the_method": {"known_error": "We have no test on magnets or on crystals of molecules or on bands as narrow as its electrons' and holes', whose masses depend strongly on the functional, and whose real carriers often hop as small polarons."}}, "run_times": {"this_property": ["r²SCAN+rVV10 single point with band energies, 4 runs (67 atoms, 72 k-points, spin-polarised): from 2.1 min (bands at 58 k-points) to 6.5 min (bands at 320 k-points) on 16 vCPUs, summing to 15 min.", "BoltzTraP2, band interpolation and Boltzmann transport (67 atoms, 12 bands, 253 irreducible k-points): 4 s on 4 vCPUs (AMD EPYC).", "Together these used 4.0 vCPU-hours."]}}